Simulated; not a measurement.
{"formula": "SrHCl", "space_group": "P4/nmm", "property": "large polarons", "method": {"name": "r²SCAN, by Fröhlich's model and Feynman's solution of it, from the band masses, the Born charges and the vibrations at Γ", "program": "dft", "known_error": "In our tests on six simple semiconductors and halides, the electrons' coupling lay within 20% of the value that follows from measurements in five (listed by Devreese, arXiv:cond-mat/0004497) and was half of it in CuCl (whose measured phonon we took from memory), and holes, edges of d or f bands and compounds of Pb, Bi or Po weren't tested."}, "notes": ["Masses are in electron masses, at the polar phonons' energy from each band edge, and α is the Fröhlich coupling. The model leaves out short-range forces, which can trap a carrier whatever its α.", "Here k is in the reciprocal vectors of the cell that is given.", "The remaining notes are on the crystal's structure and ground state.", "The gap in r²SCAN is typically 20 to 30% too narrow, by our tests."], "caution": "Some of these results are doubtful; see the notes after them.", "values": {"electron_frohlich_coupling": 2.5, "electron_polaron_binding_meV": 123, "electron_polaron_mass_m_e": 0.91, "hole_frohlich_coupling": 10.9, "hole_polaron_binding_meV": null, "hole_polaron_mass_m_e": null, "mean_longitudinal_polar_phonon_meV": 48}, "structure": {"origin_choice": 2, "cell": {"a": 4.103, "c": 6.979}, "sites": [["Sr", "2c", 0.25, 0.25, 0.202], ["H", "2a", 0.75, 0.25, 0], ["Cl", "2c", 0.25, 0.25, 0.6489]], "relaxed_in": "r²SCAN", "starting_structure": "a measured one from the Crystallography Open Database"}, "ground_state": {"method": "r²SCAN", "program": "dft", "energy_above_hull_meV_per_atom": 0, "magnetic_order": "none"}, "notes_on_the_results": {"notes": ["ε∞ is 3.33 and ε₀ is 8.56, and 1/ε∞ − 1/ε₀, as a mean over directions, is 0.183. The longitudinal polar modes that screen most lie between 23 and 128 meV. One mean stands for them only roughly.", "Electrons, at Z: the conductivity mass is 0.55, and α uses ⟨√m⟩² = 0.55. Summed over the polar modes, α is 2.50, and with a mean phonon of 48 meV the length √(ħ/2mω) is 12.0 Å. The polaron is bound by 123 meV, and its mass is 0.91.", "Holes, at a point near k = (0.06, 0.06, 0.5): the conductivity mass is 10, and α uses ⟨√m⟩² = 11. Summed over the polar modes, α is 10.92, and with a mean phonon of 48 meV the length √(ħ/2mω) is 2.8 Å. The polaron is bound by 738 meV, and its mass is 2000. The polaron's binding and mass count as no value, since so strongly coupled a carrier may well trap itself and hop, which a large polaron's model doesn't describe."]}, "run_times": {"this_property": ["r²SCAN DFPT Γ-point phonons, permittivity and Born charges with their ground state (6 atoms, 72 k-points, further k-points of its own for the field's response): 29 s on 4 vCPUs (Intel Xeon).", "r²SCAN single point with band energies, 2 runs (6 atoms, 72 k-points): 6 s (bands at 49 k-points) and 8 s (bands at 91 k-points) on 4 vCPUs (Intel Xeon).", "Together these used 2.9 vCPU-minutes."]}}